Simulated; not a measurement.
{"step": "Ta(CH3C(CH2)(CH3)N)* → Ta* + CH3C(CH2)(CH3)N*", "face": "Al₃Ta(110)", "about": "Part of a network of reactions for the thermal atomic layer deposition of Al3Ta on itself. The slab was cut from the crystal at rev-vdW-DF2's lattice (a = 3.846, c = 8.550 Å), and is 8.1 Å thick, with its lowest 57% of atoms held and Al outermost. In rev-vdW-DF2 it had the lowest surface energy of 23 endings of 9 low-index faces that aren't polar, each in its smallest cell, at chemical potentials midway between those of the film's equilibria with its two neighbouring solids. In rev-vdW-DF2's tests of this slab with Cl, CO and an adatom, a finer k-mesh than the energies' moved an energy of adsorption by up to 0.01 eV (0.7%), a wider cell (where the site was the same) by 0.01 eV (0.6%), and more held layers by 0.04 eV (2.3%), where the percentages are of those energies' mean size.", "method": "Plane-wave PAW DFT in our DFT code. rev-vdW-DF2 made the structures and vibrations, from starts that learned potentials proposed, and r²SCAN+rVV10, optB88-vdW and RPBE are single points on those structures. optB88-vdW is close kin to rev-vdW-DF2, so their agreement shows little, and RPBE has no dispersion, so it binds large fragments too weakly. A star marks what is adsorbed. Each fragment is alone in its cell on a clean face, where a film that grows is crowded and rough. Energies are electronic, with no zero-point energy unless they say so. The slab is Al66Ta18, with its lowest 48 atoms held, in a cell of 1.40 nm² by 27.5 Å, with a dipole correction. Its k-mesh is 2×2 shifted for structures and 3×3 for energies, which are extrapolated from a Gaussian smearing of 0.2 eV. Each energy had a search for lower electronic states. rev-vdW-DF2's also tested for a magnet, and the other methods have spin only where it found one. Wavenumbers are with the slab held still, so by the reduced mass the stretch of a bond to one of its atoms is too low, by up to about half where that atom is much the lighter. Reactants and products are each at their lowest found, and apart, from runs that aren't among those timed here. Atoms count as bonded within 1.22 times the sum of their covalent radii plus 0.1 Å, and hollows of different stacking aren't told apart.", "search": "The learned potential PET-MAD began 18 scans and 40 guesses with the bonds half made, and refined the lowest, which it also tried at 24 other places. Another learned potential climbed from 32 copies of the lowest tops. DFT tried 4 of the lowest paths, and a lower one may exist. Moves between sites and conformers are taken to be faster than the step. One calculator jumped between all these structures, which is the likely cause of any warning on its trajectory's energy.", "known_errors": ["Against 15 barriers of small molecules on Ru, Rh, Ir and NiAl, derived from measurements (three are those of functionals that match molecular beams, one of them RPBE), the mean absolute error was 0.41 eV (46% of the mean size) in rev-vdW-DF2, 0.50 (55%) in r²SCAN+rVV10, 0.35 (39%) in optB88-vdW and 0.16 (18%) in RPBE. On average rev-vdW-DF2 put the 7 from the gas 0.56 eV (77%) too low, the 5 splittings on the surface 0.29 eV (31%) too low and the 3 recombinations 0.28 eV (22%) too high. In rev-vdW-DF2, 29 differences between them of over 0.2 eV (0.87 on average) were 58% off, and 86% had the right sign. So rev-vdW-DF2 missed our pass mark (0.2 eV and 25%, with differences under 50% off and 85% right in sign). RPBE met it. Trends between faces are barely tested. No measured case had a halogen, a precursor or a large ligand, or was on Mo or a silicide.", "In all 26 whole reactions that were checked against tabulated enthalpies (of metal halides, carbonyls and RuO₄), all four methods put the way from the gaseous precursor to the film too far uphill, by a mean 1.6 to 1.9 eV a molecule (47% to 57% of the mean size). Their spread doesn't show this error, and how it's shared among the steps is unknown.", "A random 162 steps were searched again on PET-MAD alone, about three times as hard and from another seed. In rev-vdW-DF2 its top was over 0.1 eV lower (about 14% of a typical barrier) in 24, and that much higher in 11. Only 10 of the lower ones were converged saddles that lead to the products, and those were at most 0.5 eV lower.", "As a test of the program alone, VASP made r²SCAN+rVV10 single points on the same structures for 1099 steps of smaller fragments without spin. Its barriers differed from our DFT code's by a mean 0.004 eV (0.6% of their mean size), and by at most 0.03."], "outcome": "The top is a saddle that was converged on DFT's forces, with a negative curvature along its mode. DFT relaxations from its two sides gave the structures before and after it. Those could stop at 0.05 eV/Å, so either may be a shelf and no true minimum.", "top_above_the_reactants_eV": {"rev-vdW-DF2": 2.09, "r²SCAN+rVV10": 2.25, "optB88-vdW": 1.98, "RPBE": 2.18, "range": "0.27 eV, 13% of their mean size (0.27 eV without RPBE)"}, "reaction_energy_eV": {"rev-vdW-DF2": 1.02, "r²SCAN+rVV10": 1.18, "optB88-vdW": 0.99, "RPBE": 1.28, "range": "0.29 eV, 26% of their mean size (0.19 eV without RPBE)", "signs": "agree"}, "rates": {"about": "By transition-state theory, at kT/h over the highest in free energy of the top and the two sides, with no tunnelling, diffusion or count of equivalent paths. Where two fragments meet, a constant is per site, and is to be multiplied by both coverages. The adsorbate's atoms vibrate harmonically on a rigid slab, with imaginary modes and those under 50 cm⁻¹ raised to that, which understates the entropy of what is loosely bound.", "°C": [200, 300, 400], "forward": {"rev-vdW-DF2_zero_point_change_to_the_top_eV": -0.04, "rev-vdW-DF2_prefactor_over_the_top_at_300_°C_per_s": "5.6e+12", "log10_rate_constant_per_s": {"rev-vdW-DF2": [-9.0, -5.2, -2.5], "r²SCAN+rVV10": [-10.8, -6.7, -3.8], "optB88-vdW": [-7.9, -4.3, -1.7], "RPBE": [-10.0, -6.0, -3.2], "range": [2.9, 2.4, 2.1], "range_without_RPBE": [2.9, 2.4, 2.1]}}, "backward": {"rev-vdW-DF2_zero_point_change_to_the_top_eV": -0.03, "rev-vdW-DF2_prefactor_over_the_top_at_300_°C_per_s": "1.1e+13", "log10_rate_constant_per_s": {"rev-vdW-DF2": [1.9, 3.9, 5.3], "r²SCAN+rVV10": [1.8, 3.8, 5.2], "optB88-vdW": [2.8, 4.6, 5.9], "RPBE": [3.6, 5.3, 6.5], "range": [1.8, 1.5, 1.3], "range_without_RPBE": [1.0, 0.8, 0.7]}}}, "in_rev-vdW-DF2": {"apart": {"Ta(CH3C(CH2)(CH3)N)*": "Ta to 4 Al and 1 Ta; C to 1 Al; N to 1 Al", "Ta*": "Ta to 6 Al and 1 Ta", "CH3C(CH2)(CH3)N*": "C to 1 Al; N to 2 Al and 1 Ta"}, "along_the_path": {"before": {"eV_against_the_top_on_the_structures_mesh": -2.06, "parting_Ta1–N14_Å": 1.9, "bonded": "Ta to 4 Al and 1 Ta; C to 1 Al; N to 1 Al"}, "top": {"eV_against_the_top_on_the_structures_mesh": 0.0, "parting_Ta1–N14_Å": 3.23, "bonded": "Ta to 5 Al and 1 Ta; C to 1 Al (×2); N to 2 Al"}, "after": {"eV_against_the_top_on_the_structures_mesh": -0.63, "parting_Ta1–N14_Å": 4.21, "bonded": "Ta to 5 Al and 1 Ta; C to 1 Al (×2); N to 2 Al and 1 Ta"}}, "at_the_top": {"bonds_to_the_slab_Å": {"Ta1–Ta(s)": [2.52], "Ta1–Al(s)": [2.69, 2.72, 2.75, 2.8, 3.26], "C2–Al(s)": [2.0], "C5–Al(s)": [2.47], "N14–Al(s)": [1.82, 1.88]}, "own_bonds_Å": {"C2–C5": 1.56, "C5–C6": 1.53, "C5–C10": 1.53, "C5–N14": 1.5}, "bader_charge_e": -2.49, "bader_charges_e": {"Ta1": -0.31, "C2": -0.64, "C5": 0.34, "C6": 0.03, "C10": -0.03, "N14": -1.75}, "work_function_eV": {"clean": 4.01, "with_it": 3.94}, "d_band_centre_of_the_bonded_atoms_when_clean_eV": 0.47, "largest_move_of_a_slab_atom_Å": 1.49, "wavenumbers_cm-1": "99i 49 80 86 118 135 151 211 284 318 347 395 431 438 525 549 676 807 888 895 941 955 985 998 1102 1169 1201 1299 1348 1388 1417 1425 1434 1441 2773 2824 2918 2949 2979 2986 3001 3004", "structure_Å": "Ta1 0.00 0.00 1.10; C2 -4.21 1.12 2.98; H3 -4.89 1.74 3.59; H4 -4.13 0.13 3.47; C5 -2.82 1.79 2.74; C6 -2.77 3.23 3.27; H7 -1.82 3.71 2.99; H8 -3.59 3.82 2.84; H9 -2.87 3.24 4.37; C10 -1.68 0.96 3.34; H11 -0.70 1.44 3.07; H12 -1.74 -0.08 2.95; H13 -1.71 0.89 4.43; N14 -2.69 1.79 1.25; Ta(s) -0.15 0.01 -1.42; Al(s) 2.54 -0.01 -0.96; Al(s) 1.27 -2.23 0.26; Al(s) -1.37 2.21 0.06; Al(s) -1.45 -2.15 0.18; Al(s) 1.31 2.24 0.27; Al(s) -4.40 1.06 0.99"}}, "notes_on_the_results": {"doubts": ["The top moves an atom of the slab by 1.49 Å, so it doesn't simply lie on the face as that was cut."]}, "run_times": ["a search for a fragment's poses with the learned potential PET-MAD (98 atoms): 724 s on 16 vCPUs (AMD EPYC).", "a search for a step's saddles with the learned potential PET-MAD (98 atoms): 1,411 s on 16 vCPUs (Intel Xeon).", "rev-vdW-DF2 search for a saddle and its ends in our DFT code, with the learned potential PET-MAD choosing the steps, 2 runs (98 atoms): 928 to 1,182 s each on 16 vCPUs (AMD EPYC, Intel Xeon).", "rev-vdW-DF2 relaxation of a slab in our DFT code (84 atoms): 35 s on 16 vCPUs (AMD EPYC).", "rev-vdW-DF2 single point on a slab in our DFT code, with a search for lower electronic states, 3 runs (84 to 98 atoms): 17 to 264 s each on 16 vCPUs (AMD EPYC).", "r²SCAN+rVV10 single point on a slab in our DFT code, with a search for lower electronic states, 2 runs (84 to 98 atoms): 101 to 211 s each on 16 vCPUs (AMD EPYC).", "optB88-vdW single point on a slab in our DFT code, with a search for lower electronic states, 2 runs (84 to 98 atoms): 38 to 78 s each on 16 vCPUs (AMD EPYC).", "RPBE single point on a slab in our DFT code, with a search for lower electronic states, 2 runs (84 to 98 atoms): 43 to 101 s each on 16 vCPUs (AMD EPYC, Intel Xeon).", "searches for saddles and their ends with a learned potential, and not DFT (98 atoms): 29 s on one shared H100.", "rev-vdW-DF2 force constants of an adsorbate by finite differences in our DFT code, 3 runs (98 atoms): 523 to 1,428 s each on 16 vCPUs (AMD EPYC, Intel Xeon)."]}